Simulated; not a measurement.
{"material": "Two layers of WS₂, parallel", "series": ["Two layers of WS₂, parallel: the biaxial strain changes", "Two layers of WS₂, parallel: the vertical pressure changes", "One layer on WS₂, parallel, on a common lattice: the upper layer changes", "WS₂ on one layer, parallel, on a common lattice: the lower layer changes", "Bilayers of one compound, trigonal prismatic (H), in which one layer is the mirror image of the other: the compound changes"], "method": "Plane-wave PAW DFT in VASP, with static nuclei and a dipole correction, for a free-standing stack. It's relaxed in r²SCAN+rVV10 at 380 eV and 12×12 k-points, and again in each of rev-vdW-DF2, optB86b-vdW and LDA, on that method's own lattice. The lattice is the lone layer's. HSE06-D3(BJ) gives single points on the r²SCAN+rVV10 structures, at 350 eV and 9×9 k-points. The RPA is a single point on PBEsol's orbitals at the r²SCAN+rVV10 structures, at 350 eV and 6×6 k-points in a cell 21 Å high, extrapolated from a response of up to 150 eV, without its long-wave term. Levels are generalised Kohn–Sham ones, on the mesh and the lines of symmetry, or for HSE06 on its mesh and at the main method's edges and valleys. Spin–orbit coupling is left out unless it's named, and starts with spin were tried in r²SCAN+rVV10. Each layer's type of structure is assumed, and it may never have been made in that form. The whole upper layer is shifted along the cell's long diagonal, and at each shift only its mean place in the plane is held. Each stacking keeps its symmetry, which in the hollows is threefold. Barriers and stresses are read from a Fourier series through those energies and slopes. Real bilayers switch by moving their walls, so the barrier gives no coercive field. The FFT grids are set by hand, so that compared runs share them, and VASP warns wherever one is under its accurate size.", "definitions": "In the eclipsed stacking the facing anions lie over each other, and the hollow ones are a third and two thirds of the cell's long diagonal from it. A stacking's letters are its planes' sites from the bottom, with capitals for the anions and a space between layers. Two layers are parallel if the sites run the same way from the first plane of each to its second. The binding energy is against the layers alone on the same lattice, per area of one interface, and a spacing is between the facing planes of atoms. The potential's step is the electrostatic potential in the vacuum above less that below, and so is positive where the dipole points up. An electron's vacuum level is that much higher below than above. The polarisation is the dipole per area, which is ε₀ times the step. The moved electrons are those that cross the middle of a gap as the layers are put together.", "known_errors": ["Against measurements, r²SCAN+rVV10's mean absolute error, as a share of their mean, is 16% for the steps of BN's and four dichalcogenides' parallel stacks of 2 to 6 layers (chiefly Wang et al., arXiv:2108.07659, and Cao et al., arXiv:2407.20303; 14 values, mostly too low; 18% in changes between like cases, with 13 of 16 the right way; mark met); 2.8% for a BN bilayer's steps up to 1.7 GPa (arXiv:2609.30491; 5 values, mostly too high; 13% in changes between like cases, with 10 of 10 the right way; mark met); 6% for the splittings at K between the layers of WSe₂ (2 values; 36% in changes between like cases, with 1 of 1 the right way; mark met); 7% for bilayers' shear modes (10 values, mostly too low; 29% in changes between like cases, with 4 of 4 the right way; mark met); 6% for their breathing modes (7 values, mostly too low; 48% in changes between like cases, with 5 of 5 the right way; mark met); 51% for a shear wall's width in WS₂ (Weston et al., arXiv:1911.12664, who don't define it; 1 value, too high; mark missed); 0.3% for hexagonal layers' lattice constants, against their bulk crystals' (11 values, mostly too high; 2.2% in changes between like cases, with 53 of 53 the right way; mark met); 1.6% for the distances between layers' middles, against their bulk crystals' (13 values, mostly too high; 3.4% in changes between like cases, with 67 of 67 the right way; mark met). The marks are our own, and were set beforehand.", "Barriers and binding energies weren't checked against measurements. In an early sample of these bilayers, the bridge's energy differs from the RPA's by 6% (40 cases, and 30% at worst) in r²SCAN+rVV10, and by 77% (40 cases, mostly above, and 124% at worst) in HSE06-D3(BJ). Neither the RPA nor HSE06-D3(BJ) has its own spacings, on which that energy depends steeply.", "The LDA has no long-range dispersion. Its binding energies in an early sample of bilayers differ from r²SCAN+rVV10's by 34% (144 cases, mostly below, and 50% at worst).", "In an early sample, Quantum ESPRESSO differs from VASP by 7% (47 cases, mostly below, and at worst −9.9 against +1.9 mV) in the step, and 11% (56 cases, mostly below, and 18% at worst) in the bridge's energy. Each such percentage is the sum of the differences' sizes over the sum of the values'. A later case can differ by more than the sample's worst.", "A Janus layer's own step differs between the codes through Quantum ESPRESSO's potentials, which were made for PBE. In one MoSSe layer its step is 11% under VASP's with PseudoDojo's and 5% over with SG15's, while harder potentials move VASP's by under 2%.", "Band edges and gaps weren't checked against measurements. These methods' gaps, HSE06's included, are usually under a free layer's quasiparticle gap."], "layers_from_the_bottom": [{"layer": "WS₂", "structure": "trigonal prismatic (H)", "r²SCAN+rVV10": {"own_lattice_constant_A": 3.173, "strain_percent": 0.0, "size_of_its_own_step_V": 0.0}}], "symmetry": "The two hollow stackings are each other's mirror images, with the same energy and opposite dipoles. So only the first is listed, and the bridge and the eclipsed stacking have no vertical dipole.", "lattice_constant_A": {"r²SCAN+rVV10": 3.173, "rev-vdW-DF2": 3.17, "optB86b-vdW": 3.168, "LDA": 3.131}, "binding_energy_in_the_lower_hollow_meV_per_A2": {"r²SCAN+rVV10": 21.54, "LDA": 12.16}, "stackings": {"first hollow": {"sites": "AbA BcB", "spacing_A": {"r²SCAN+rVV10": 3.137, "rev-vdW-DF2": 3.052, "optB86b-vdW": 3.069, "LDA": 2.934}, "potential's_step_mV": {"r²SCAN+rVV10": -53.1, "rev-vdW-DF2": -61.2, "optB86b-vdW": -57.2, "LDA": -79.9, "HSE06-D3(BJ)": -47.6}, "upward_force_left_on_the_upper_layer_eV_per_A_per_cell": {"HSE06-D3(BJ)": -0.136}, "electrons_moved_up_1e12_per_cm2": {"r²SCAN+rVV10": [1.63]}, "rise_of_the_mean_potential_at_the_atoms_between_the_layers_mV": {"r²SCAN+rVV10": -52.5, "rev-vdW-DF2": -60.0, "rev-vdW-DF2 with spin–orbit coupling": -59.5, "optB86b-vdW": -56.3, "LDA": -78.7, "HSE06": -47.3}, "shear_mode_of_rigid_layers_per_cm": {"r²SCAN+rVV10": 16.5, "rev-vdW-DF2": 17.6, "optB86b-vdW": 17.2, "LDA": 19.7}, "breathing_mode_of_rigid_layers_per_cm": {"r²SCAN+rVV10": 28.8, "rev-vdW-DF2": 29.6, "optB86b-vdW": 29.1, "LDA": 29.6}, "gap_eV": {"r²SCAN+rVV10": 1.513, "rev-vdW-DF2": 1.421, "rev-vdW-DF2 with spin–orbit coupling": 1.275, "optB86b-vdW": 1.448, "LDA": 1.338, "HSE06": 1.912}, "valence_and_conduction_edges_against_the_vacuum_above_eV": {"r²SCAN+rVV10": [-5.553, -4.04], "rev-vdW-DF2": [-5.585, -4.164], "rev-vdW-DF2 with spin–orbit coupling": [-5.576, -4.301], "optB86b-vdW": [-5.552, -4.103], "LDA": [-5.53, -4.192], "HSE06": [-5.764, -3.852]}, "their_places": {"r²SCAN+rVV10": ["Γ, with 46% and 54% on the layers from the bottom", "K, with 100% and 0% on the layers from the bottom"], "rev-vdW-DF2 with spin–orbit coupling": ["Γ, with 46% and 54% on the layers from the bottom", "0.53 of the way from Γ to K, with 62% and 38% on the layers from the bottom"], "HSE06": ["Γ, with 47% and 53% on the layers from the bottom", "K, with 100% and 0% on the layers from the bottom"]}, "splitting_of_the_top_two_filled_levels_at_K_meV": {"r²SCAN+rVV10": 59.0, "rev-vdW-DF2": 69.0, "rev-vdW-DF2 with spin–orbit coupling": 69.0, "optB86b-vdW": 64.0, "LDA": 92.0, "HSE06": 54.0}}, "bridge": {"sites": "midway between the hollows", "energy_over_the_first_hollow_meV_per_cell": {"r²SCAN+rVV10": 13.79, "LDA": 17.58, "HSE06-D3(BJ)": 25.41, "RPA@PBEsol": 12.81}, "spacing_A": {"r²SCAN+rVV10": 3.241, "LDA": 3.079}, "upward_force_left_on_the_upper_layer_eV_per_A_per_cell": {"HSE06-D3(BJ)": -0.129}}, "eclipsed": {"sites": "AbA AbA", "energy_over_the_first_hollow_meV_per_cell": {"r²SCAN+rVV10": 65.63, "optB86b-vdW": 65.86, "LDA": 63.58, "HSE06-D3(BJ)": 121.79}, "spacing_A": {"r²SCAN+rVV10": 3.724, "rev-vdW-DF2": 3.645, "optB86b-vdW": 3.653, "LDA": 3.674}, "upward_force_left_on_the_upper_layer_eV_per_A_per_cell": {"HSE06-D3(BJ)": -0.108}}}, "sliding_between_the_hollows": {"change_in_the_step_from_the_first_to_the_second_mV": {"r²SCAN+rVV10": 106.3, "rev-vdW-DF2": 122.4, "optB86b-vdW": 114.4, "LDA": 159.8, "HSE06-D3(BJ)": 95.2}, "half_the_change_in_polarisation_pC_per_m": {"r²SCAN+rVV10": 0.471, "rev-vdW-DF2": 0.542, "optB86b-vdW": 0.506, "LDA": 0.707, "HSE06-D3(BJ)": 0.421}, "methods_agree_on_that_change's_sign": "yes", "barrier_from_the_lower_hollow_meV_per_cell": {"r²SCAN+rVV10": 13.79, "LDA": 17.58}, "barrier_from_the_lower_hollow_meV_per_A2": {"r²SCAN+rVV10": 1.581, "LDA": 2.07}, "largest_shear_stress_out_of_the_lower_hollow_MPa": {"r²SCAN+rVV10": 436.0, "optB86b-vdW": 463.0, "LDA": 587.0}}, "lone_wall_between_opposite_domains": {"model": "These are worked out from each method's sliding curve and the layer's stiffness, by the continuum Frenkel–Kontorova model of two flat sheets that share the strain, and not from a cell with a wall in it. A shear wall runs along the slip, and a tensile one across it. The width is the slip over its steepest gradient.", "layer's_C11_and_C12_N_per_m": {"r²SCAN+rVV10": [159.1, 35.3], "rev-vdW-DF2": [150.3, 31.2], "optB86b-vdW": [151.2, 31.5], "LDA": [158.4, 32.1]}, "shear_wall's_energy_eV_per_nm": {"r²SCAN+rVV10": 0.956, "rev-vdW-DF2": 0.992, "optB86b-vdW": 0.969, "LDA": 1.103}, "shear_wall's_width_nm": {"r²SCAN+rVV10": 4.53, "rev-vdW-DF2": 4.2, "optB86b-vdW": 4.32, "LDA": 3.94}, "tensile_wall's_energy_eV_per_nm": {"r²SCAN+rVV10": 1.533, "rev-vdW-DF2": 1.577, "optB86b-vdW": 1.54, "LDA": 1.747}, "tensile_wall's_width_nm": {"r²SCAN+rVV10": 7.26, "rev-vdW-DF2": 6.68, "optB86b-vdW": 6.87, "LDA": 6.25}}, "r²SCAN+rVV10_along_the_long_diagonal": {"shift_from_the_eclipsed_stacking_A": [0.0, 0.916, 1.832, 2.29, 2.748], "energy_meV_per_cell": [65.63, 41.28, 0.0, 7.86, 13.79], "spacing_A": [3.724, 3.474, 3.137, 3.194, 3.241], "potential's_step_mV": [0.0, -8.7, -53.1, -34.2, 0.0]}, "second_code": {"method": "rev-vdW-DF2 in Quantum ESPRESSO, with PseudoDojo's norm-conserving potentials at 90 Ry, on VASP's structures", "bridge's_energy_over_the_first_hollow_meV_per_cell": {"Quantum ESPRESSO": 14.9}, "first_hollow's_step_mV": {"VASP": -61.2, "Quantum ESPRESSO": -60.6}}, "r²SCAN+rVV10_structure_in_the_first_hollow": {"cell_A": [[2.7482, -1.5867, 0.0], [2.7482, 1.5867, 0.0], [0.0, 0.0, 24.0]], "fractional_positions": {"S": "0.0000 0.0000 0.3043; 0.0000 0.0000 0.4347; 0.3333 0.3333 0.5654; 0.3333 0.3333 0.6957", "W": "0.3333 0.3333 0.3694; 0.6667 0.6667 0.6305"}}, "run_times": ["rev-vdW-DF2 single point in Quantum ESPRESSO, 2 runs (6 atoms): 222 to 246 s each on 16 vCPUs (Intel Xeon)."]}